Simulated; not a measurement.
{"material": "Pa-3 PdAs₂(110) on P6₃/mmc NiAs(10-10)", "family": "joints between two conductors", "design": {"substrate": "NiAs", "film": "PdAs2", "fit": 1}, "method": "One abrupt interface between two stoichiometric slabs in vacuum, at 0 K, with the film strained to the substrate. Indices are on the axes of each space group's standard setting. Each crystal was relaxed beforehand in r²SCAN+rVV10 in VASP. The learned potential PET-MAD ranked its faces and endings, and with D3 chose the arrangement, and but for magnetic metals and some other magnets set the film's thinning and inner displacements and each slab's far face, which DFT holds as they are. r²SCAN+rVV10 in our DFT code (PAW, 480 eV, dipole correction) relaxed up to 6 Å on each side of the interface, and the same atoms of each slab alone, for up to three pairs of endings. The values are those of the pair with the highest work of separation less the cost of its two cuts, which is the potential's less what the bare slabs gain in DFT.", "check_against_measurements": {"summary": "The works were compared with published values for 30 pairs. The 6 pairs of solid elements, whose values rest on estimated surface energies, were 0.27 J/m² off (root mean square), but the 24 of a metal on a carbide, nitride or boride, mostly measured as liquid drops and then raised by 28% (the median by which the solid metals' calculated surface energies exceed their liquids' measured surface tensions), were 1.3 J/m² too high on average, and their differences hardly beat predicting none (1.15 against 1.26 J/m²). The work functions of 41 faces, nearly all of elements, were 0.31 eV off, and 0.11 eV too low on average. Works between other compounds, and the distance, are unchecked. About a fifth of the library was added after this comparison: most of its magnets, ordered alloys and semimetals, every crystal of over 24 atoms, and those with Pr, Nd or a noble gas.", "properties": {"work of separation": {"bar": "missed, with an error in a change of 1.18 J/m², against a bar of 0.45 and 1.44 for predicting no change", "least_change_taken_as_resolved": "1.45 J/m²"}, "contact potential": {"bar": "missed, with an error in a change of 0.41 eV, against a bar of 0.30 and 0.82 for predicting no change", "least_change_taken_as_resolved": "0.45 eV"}}}, "warnings": ["Nothing tests how far the two crystals would react in time, or whether this interface could be grown. Other faces, endings or oxygen contents can give very different values."], "substrate": {"formula": "NiAs", "space_group": "P6_3/mmc", "lattice_lengths_A": [3.593, 3.593, 4.999], "face": "(10-10)", "cells_in_the_ending": 1, "outer_planes_before_relaxing": "As, Ni₂ at 1.0 Å, As at 2.1 Å", "on_the_relaxed_bare_face": "each element's outermost atom lies at a depth of 0.0 Å for As and 1.1 Å for Ni", "bare_work_function_eV": 5.09}, "film": {"formula": "PdAs2", "space_group": "Pa-3", "lattice_lengths_A": [6.01, 6.01, 6.01], "face": "(110)", "cells_in_the_ending": 1, "outer_planes_before_relaxing": "As, Pd₂As₂ at 1.0 Å, As₂ at 2.1 Å (the cut goes through a plane of As₂, and leaves it partly filled, with As)", "on_the_relaxed_bare_face": "each element's outermost atom lies at a depth of 0.0 Å for As and 0.9 Å for Pd", "note": "The lattice lengths are the unstrained crystal's, and the bare levels the strained film's.", "bare_work_function_eV": 4.7}, "fit": "1 cell of PdAs₂(110) on 3 of NiAs(10-10), with [001] along [1-21-3], in 53.9 Å² and 84 atoms; the film is strained by +3.6% and +1.9% in the plane and −2.4% along its normal", "values": {"work_of_separation_J_per_m2": 1.52, "shortest_distance_across_A": 2.36, "contact_potential_eV": -0.39}, "standard_errors": {}, "definitions": {"work_of_separation_J_per_m2": "The energy to part the interface into two relaxed slabs, with the film still strained.", "shortest_distance_across_A": "The shortest distance between an atom of the substrate and one of the film.", "contact_potential_eV": "The film's work function less the substrate's, on the bare faces that join."}, "search": ["the learned potential PET-MAD, with D3's dispersion, relaxed 32 placings, and has a work of separation of 1.72 J/m² for this one", "NiAs ends, before relaxing and in one cell of its face, in As, Ni₂ at 1.0 Å, As at 2.1 Å", "PdAs₂ ends, before relaxing and in one cell of its face, in As, Pd₂As₂ at 1.0 Å, As₂ at 2.1 Å (the cut goes through a plane of As₂, and leaves it partly filled, with As)"], "other_endings": [], "bonding": "shortest distance across 2.36 Å (As–Ni, the film's atom first); contacts within 1.17 times their covalent radii and 0.7 Å of both atoms' shortest: As–Ni 5.6 per nm² at 2.36–2.56 Å, Pd–As 3.7 per nm² at 2.42–2.45 Å, As–As 3.7 per nm² at 2.44–2.66 Å", "structure": {"cell_A": [[3.593, 4.999, 0.0], [-7.187, 4.999, 0.0], [0.0, 0.0, 38.4]], "symbols": "As Ni Ni As As Ni Ni As As Ni Ni As As Ni Ni As As Ni Ni As As Ni Ni As As Ni Ni As As Ni Ni As As Ni Ni As As Ni Ni As As Ni Ni As As Ni Ni As As Pd Pd As As As As Pd Pd As As As As Pd Pd As As As As Pd Pd As As As As Pd Pd As As As As Pd Pd As As As", "substrate_atoms": 48, "positions_from_the_learned_potential_A": [[-3.59, 6.25, 7.1], [-1.8, 5.04, 8.16], [-1.8, 7.46, 8.15], [-3.6, 3.75, 8.95], [-1.8, 6.25, 10.14], [-0.0, 4.99, 11.11], [-3.59, 2.51, 11.11], [-1.8, 8.75, 12.14], [-3.59, 6.25, 13.18], [-1.8, 4.99, 14.19], [-1.85, 7.49, 14.2], [-3.6, 3.71, 15.18], [-1.82, 6.12, 16.29], [-3.65, 4.94, 17.24], [-3.56, 7.5, 17.13], [-1.79, 8.59, 18.27], [-0.0, 1.25, 7.1], [-5.39, 5.04, 8.16], [-5.39, 7.46, 8.15], [-3.6, 8.75, 8.95], [-5.39, 6.25, 10.14], [-3.59, 4.99, 11.11], [-3.59, 7.51, 11.11], [1.8, 3.75, 12.14], [0.0, 1.25, 13.18], [-5.37, 5.0, 14.2], [-5.37, 7.5, 14.23], [-3.59, 8.85, 15.23], [-5.4, 6.25, 16.34], [3.52, 5.02, 17.4], [-0.06, 2.49, 17.21], [1.82, 3.61, 18.2], [-0.0, 6.25, 7.1], [1.79, 5.04, 8.16], [-1.8, 2.46, 8.15], [-0.0, 3.75, 8.95], [1.8, 6.25, 10.14], [-3.59, 9.99, 11.11], [0.0, 2.51, 11.11], [-1.8, 3.75, 12.14], [0.0, 6.25, 13.18], [1.79, 5.0, 14.18], [-1.78, 2.49, 14.19], [0.01, 3.76, 15.21], [1.83, 6.23, 16.24], [0.11, 4.98, 17.3], [0.04, 7.45, 17.17], [-1.82, 3.76, 18.17], [0.84, 2.29, 31.3], [-4.93, 3.45, 30.41], [-1.07, 1.01, 30.43], [-4.4, 5.86, 30.46], [-1.95, 6.16, 30.73], [0.94, 4.19, 29.73], [-2.62, 2.83, 29.69], [-4.95, 7.3, 28.43], [-1.35, 4.8, 28.65], [-2.83, 8.58, 28.53], [0.14, 0.92, 28.38], [0.05, 6.75, 27.68], [-3.53, 5.43, 27.45], [-1.4, 1.07, 26.44], [-4.94, 3.54, 26.49], [-0.83, 3.56, 26.5], [1.61, 3.61, 26.44], [-2.75, 6.64, 25.48], [-6.34, 5.39, 25.36], [-1.39, 4.81, 24.41], [-4.99, 7.32, 24.37], [0.79, 6.14, 24.37], [-3.53, 3.45, 24.39], [-3.63, 9.25, 23.41], [-0.03, 2.95, 23.28], [-4.97, 3.55, 22.35], [-1.44, 1.06, 22.24], [-4.43, 6.02, 22.27], [-2.01, 6.09, 22.35], [0.73, 4.18, 21.33], [-2.86, 2.83, 21.13], [-5.01, 7.41, 20.3], [-1.56, 4.76, 20.34], [-2.9, 8.8, 20.46], [0.04, 1.07, 19.88], [-0.3, 6.57, 19.28]], "relaxed_positions_A": [[-3.59, 6.25, 7.1], [-1.8, 5.04, 8.16], [-1.8, 7.46, 8.15], [-3.6, 3.75, 8.95], [-1.8, 6.25, 10.14], [-0.0, 4.99, 11.11], [-3.59, 2.51, 11.11], [-1.8, 8.75, 12.14], [-3.59, 6.25, 13.18], [-1.82, 4.99, 14.18], [-1.84, 7.49, 14.22], [-3.6, 3.74, 15.19], [-1.83, 6.09, 16.3], [-3.66, 4.9, 17.3], [-3.52, 7.47, 17.13], [-1.76, 8.51, 18.33], [-0.0, 1.25, 7.1], [-5.39, 5.04, 8.16], [-5.39, 7.46, 8.15], [-3.6, 8.75, 8.95], [-5.39, 6.25, 10.14], [-3.59, 4.99, 11.11], [-3.59, 7.51, 11.11], [1.8, 3.75, 12.14], [0.0, 1.25, 13.18], [-5.38, 5.0, 14.2], [-5.37, 7.49, 14.27], [-3.59, 8.83, 15.26], [-5.39, 6.2, 16.36], [3.51, 5.0, 17.5], [-0.05, 2.47, 17.1], [1.8, 3.55, 18.21], [-0.0, 6.25, 7.1], [1.79, 5.04, 8.16], [-1.8, 2.46, 8.15], [-0.0, 3.75, 8.95], [1.8, 6.25, 10.14], [-3.59, 9.99, 11.11], [0.0, 2.51, 11.11], [-1.8, 3.75, 12.14], [0.0, 6.25, 13.18], [1.81, 4.99, 14.15], [-1.78, 2.49, 14.2], [0.01, 3.79, 15.18], [1.83, 6.15, 16.23], [0.08, 4.94, 17.33], [0.06, 7.41, 17.12], [-1.8, 3.69, 18.15], [0.78, 2.14, 31.28], [-4.99, 3.31, 30.39], [-1.13, 0.86, 30.41], [-4.45, 5.72, 30.44], [-2.01, 6.01, 30.71], [0.88, 4.04, 29.71], [-2.67, 2.69, 29.67], [-5.01, 7.15, 28.41], [-1.41, 4.65, 28.63], [-2.88, 8.44, 28.51], [0.08, 0.77, 28.36], [-0.0, 6.6, 27.66], [-3.58, 5.28, 27.43], [-1.45, 0.92, 26.42], [-5.0, 3.39, 26.46], [-0.89, 3.41, 26.48], [1.55, 3.47, 26.42], [-2.81, 6.5, 25.46], [-6.39, 5.24, 25.34], [-1.44, 4.66, 24.39], [-5.04, 7.16, 24.36], [0.74, 6.0, 24.34], [-3.59, 3.32, 24.4], [-3.71, 9.1, 23.4], [-0.06, 2.82, 23.23], [-5.04, 3.43, 22.36], [-1.48, 0.92, 22.23], [-4.49, 5.88, 22.25], [-2.06, 5.97, 22.36], [0.7, 4.08, 21.29], [-2.89, 2.73, 21.14], [-5.08, 7.25, 20.27], [-1.57, 4.66, 20.36], [-2.96, 8.62, 20.46], [-0.02, 0.92, 19.9], [-0.32, 6.49, 19.26]], "largest_force_eV_per_A": 0.069}, "run_times": ["structure search with the learned potential PET-MAD and D3 (84 atoms): 131 s on 16 vCPUs (Intel Xeon).", "r²SCAN+rVV10 relaxation of a slab in our DFT code, 3 runs (36 to 84 atoms): 48 to 427 s each on 16 vCPUs (AMD EPYC, Intel Xeon).", "r²SCAN+rVV10 single point of a slab in our DFT code, 3 runs (36 to 84 atoms): 44 to 175 s each on 16 vCPUs (AMD EPYC, Intel Xeon)."]}